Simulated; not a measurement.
{"formula": "Sc2Cr4Ga3C3", "space_group": "C2/c", "property": "altermagnetism and spin splitting", "method": {"name": "r²SCAN", "program": "dft", "known_error": "Its classing of a given order agreed with a second analysis for all 137 antiferromagnets in our tests, so it is as sure as the calculated order and structure."}, "notes": ["The remaining notes are on the crystal's structure and ground state.", "r²SCAN can give a metal moments that are too large, or that the real one lacks, and can choose the wrong order."], "values": {"is_altermagnet": false, "largest_spin_moment_within_a_sphere_μB": 1.48, "best_other_order_less_best_altermagnet_meV_per_magnetic_atom": -40}, "structure": {"cell": {"a": 9.04, "b": 5.225, "c": 13.154, "beta": 103.39}, "sites": [["Sc", "8f", 0.0424, 0.0799, 0.8893], ["Cr", "8f", 0.1087, 0.4068, 0.0763], ["Cr", "8f", 0.2296, 0.4213, 0.4237], ["Ga", "4e", 0, 0.4448, 0.25], ["Ga", "8f", 0.2369, 0.1522, 0.2513], ["C", "4c", 0.25, 0.25, 0], ["C", "8f", 0.0867, 0.2604, 0.4999]], "relaxed_in": "r²SCAN", "starting_structure": "a calculated one from the Open Quantum Materials Database"}, "ground_state": {"method": "r²SCAN", "program": "dft", "energy_above_hull_meV_per_atom": 0, "magnetic_order": "antiferromagnetic"}, "notes_on_the_results": {"notes": ["In the calculated order, spins are opposed in all of the Cr1–Cr1 pairs at 2.65 Å and in all of the Cr2–Cr2 pairs at 2.65 Å. An element's sites are numbered as they come in the structure. The real crystal's pattern can be another.", "It isn't an altermagnet, since an inversion takes one spin's atoms to the other's, which makes the two spins' bands the same at every k-point. Of the orders that were searched, the best altermagnet lies 40 meV per Cr higher. That compares the best order of each sort on the structure and k-points of the search's rougher runs, and so leaves out what each gains by relaxing."]}}